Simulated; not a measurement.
{"formula": "Na2Fe(SO4)F3", "space_group": "P2_1/m", "property": "phonon spectrum", "method": {"name": "harmonic phonons by finite displacements in r²SCAN+U", "program": "The DFT code for the forces and phonopy 4.13 for the interpolation, with our own scripts for the force constants and sums", "known_error": "In our tests of r²SCAN on magnetic insulators, mostly with a U, the highest optical frequency at Γ, without any longitudinal shift, was typically 1% from the measured one and at worst 35% (17 crystals), and the entropy, which lacks the spins' part, up to 22% too low (4)."}, "notes": ["The force constants are from frozen waves at 8 distinct wavevectors, on a superlattice that is at least 11 Å across.", "The LO–TO splitting is from Born charges and ε∞ found by perturbation theory with PBEsol+U, on the crystal as relaxed in PBEsol+U, with a U of 3.5 eV on Fe, so the longitudinal modes and the highest frequency are less sure than the rest.", "The optical frequencies at Γ are without the shift of the longitudinal modes.", "The sums over the modes are given whether or not the crystal survives to each temperature, and leave out anharmonicity, thermal expansion and the spins' part.", "An instability between the calculated wavevectors could be missed, as could a weak one to a uniform strain.", "The Debye temperature is that of a Debye spectrum with the same mean frequency, and can lie far from the usual one, which rests on the sound waves.", "Wavevectors q are in the reciprocal axes of the conventional cell.", "The remaining notes are on the crystal's structure and ground state.", "In our tests on oxides, the gap in r²SCAN with a U missed measured ones by 0.5 eV on average, and was about as often too wide as too narrow.", "r²SCAN+U can choose the wrong magnetic order, or give one to a crystal that really has none."], "caution": "Some of these results are doubtful; see the notes after them.", "values": {"has_imaginary_modes": false, "highest_frequency_cm-1": 1271, "optical_frequencies_at_gamma_cm-1": [60, 62, 74, 83, 85, 95, 102, 105, 118, 129, 133, 133, 134, 147, 163, 166, 169, 179, 184, 190, 192, 199, 202, 218, 219, 222, 229, 239, 258, 268, 270, 271, 282, 286, 287, 294, 304, 325, 403, 419, 435, 443, 454, 459, 474, 478, 509, 516, 519, 586, 591, 595, 597, 649, 661, 981, 995, 1001, 1059, 1123, 1123, 1213, 1225], "highest_longitudinal_frequency_at_gamma_cm-1": 1264, "frequencies_at_zone_boundary_cm-1": {"q = (1/2, 0, 1/2)": [36, 41, 68, 71, 73, 82, 82, 97, 97, 98, 124, 125, 126, 137, 140, 145, 150, 153, 158, 161, 179, 180, 185, 193, 195, 198, 204, 218, 230, 242, 250, 255, 256, 263, 273, 282, 286, 288, 305, 309, 356, 405, 412, 445, 446, 455, 460, 479, 479, 518, 519, 541, 587, 592, 602, 603, 635, 672, 995, 996, 1003, 1033, 1099, 1142, 1229, 1271], "q = (0, 0, 1/2)": [43, 57, 57, 67, 73, 78, 84, 90, 99, 102, 108, 115, 118, 120, 124, 140, 142, 167, 172, 176, 180, 186, 191, 196, 202, 206, 218, 219, 239, 239, 245, 245, 251, 270, 270, 272, 287, 292, 303, 305, 357, 405, 415, 441, 445, 454, 461, 478, 478, 511, 520, 538, 590, 592, 596, 598, 636, 672, 995, 1002, 1004, 1042, 1124, 1186, 1214, 1228], "q = (1/2, 0, 0)": [43, 43, 50, 69, 69, 71, 97, 97, 108, 109, 111, 115, 119, 146, 150, 155, 155, 161, 162, 170, 171, 182, 182, 191, 192, 194, 220, 227, 234, 246, 251, 257, 259, 271, 274, 279, 281, 286, 291, 309, 324, 400, 412, 443, 445, 457, 458, 479, 492, 519, 524, 538, 587, 590, 598, 608, 649, 659, 982, 992, 1001, 1046, 1117, 1118, 1229, 1265], "q = (1/2, 1/2, 1/2)": [47, 47, 53, 53, 88, 88, 92, 92, 112, 112, 117, 117, 134, 134, 144, 144, 159, 159, 168, 168, 177, 177, 180, 180, 190, 190, 223, 223, 234, 234, 245, 245, 278, 278, 286, 286, 297, 297, 301, 301, 340, 340, 428, 428, 452, 452, 454, 454, 524, 524, 529, 529, 589, 589, 600, 600, 660, 660, 984, 984, 1027, 1027, 1122, 1122, 1248, 1248], "q = (0, 1/2, 1/2)": [53, 53, 59, 59, 77, 77, 86, 86, 91, 91, 110, 110, 138, 138, 155, 155, 161, 161, 163, 163, 182, 182, 191, 191, 197, 197, 211, 211, 240, 240, 246, 246, 277, 277, 284, 284, 294, 294, 312, 312, 336, 336, 429, 429, 450, 450, 458, 458, 512, 512, 531, 531, 590, 590, 596, 596, 662, 662, 987, 987, 1030, 1030, 1151, 1151, 1220, 1220], "q = (0, 1/2, 0)": [53, 53, 55, 55, 67, 67, 85, 85, 100, 100, 112, 112, 127, 127, 152, 152, 152, 152, 162, 162, 178, 178, 194, 194, 199, 199, 208, 208, 231, 231, 266, 266, 278, 278, 286, 286, 286, 286, 319, 319, 338, 338, 435, 435, 451, 451, 461, 461, 510, 510, 534, 534, 588, 588, 595, 595, 658, 658, 998, 998, 1066, 1066, 1122, 1122, 1219, 1219], "q = (1/2, 1/2, 0)": [55, 55, 63, 63, 82, 82, 92, 92, 108, 108, 122, 122, 133, 133, 142, 142, 154, 154, 170, 170, 174, 174, 186, 186, 203, 203, 221, 221, 232, 232, 260, 260, 267, 267, 283, 283, 285, 285, 313, 313, 336, 336, 429, 429, 450, 450, 455, 455, 530, 530, 532, 532, 587, 587, 600, 600, 655, 655, 996, 996, 1032, 1032, 1114, 1114, 1245, 1245]}, "dispersion_cm-1": {"(ζ, 0, 0)": {"ζ = 0": [0, 0, 0, 62, 63, 74, 83, 85, 95, 102, 108, 118, 129, 133, 133, 141, 147, 163, 169, 174, 183, 187, 190, 199, 202, 202, 219, 222, 222, 229, 239, 268, 270, 271, 271, 282, 286, 287, 304, 304, 326, 403, 419, 435, 443, 454, 459, 474, 478, 509, 519, 569, 586, 591, 595, 604, 649, 661, 981, 995, 1001, 1059, 1123, 1130, 1213, 1259], "ζ = 1/4*": [31, 45, 54, 60, 63, 72, 85, 90, 96, 96, 108, 124, 130, 130, 143, 148, 151, 167, 167, 175, 175, 181, 187, 195, 196, 198, 221, 222, 229, 235, 244, 262, 267, 275, 277, 278, 284, 285, 294, 306, 326, 401, 413, 439, 443, 458, 459, 479, 481, 515, 519, 556, 586, 591, 597, 606, 649, 660, 981, 994, 1001, 1053, 1119, 1125, 1221, 1262], "ζ = 1/2": [43, 43, 50, 69, 69, 71, 97, 97, 108, 109, 111, 115, 119, 146, 150, 155, 155, 161, 162, 170, 171, 182, 182, 191, 192, 194, 220, 227, 234, 246, 251, 257, 259, 271, 274, 279, 281, 286, 291, 309, 324, 400, 412, 443, 445, 457, 458, 479, 492, 519, 524, 538, 587, 590, 598, 608, 649, 659, 982, 992, 1001, 1046, 1117, 1118, 1229, 1265]}, "(0, ζ, 0)": {"ζ = 0": [0, 0, 0, 60, 62, 74, 85, 85, 95, 103, 105, 118, 129, 133, 133, 134, 150, 163, 166, 169, 179, 184, 190, 191, 202, 210, 218, 219, 222, 229, 258, 258, 268, 271, 282, 284, 286, 294, 304, 321, 325, 403, 419, 435, 443, 454, 459, 474, 507, 516, 519, 533, 586, 591, 595, 597, 655, 661, 995, 1001, 1059, 1064, 1123, 1123, 1213, 1225], "ζ = 1/4*": [27, 35, 54, 60, 66, 75, 84, 87, 95, 97, 102, 118, 123, 132, 142, 143, 153, 160, 163, 165, 177, 182, 191, 192, 202, 206, 212, 216, 225, 230, 262, 262, 273, 274, 283, 284, 285, 293, 307, 323, 323, 376, 429, 436, 446, 454, 458, 469, 508, 514, 526, 535, 587, 590, 595, 596, 656, 660, 995, 1000, 1062, 1065, 1122, 1123, 1215, 1223], "ζ = 1/2": [53, 53, 55, 55, 67, 67, 85, 85, 100, 100, 112, 112, 127, 127, 152, 152, 152, 152, 162, 162, 178, 178, 194, 194, 199, 199, 208, 208, 231, 231, 266, 266, 278, 278, 286, 286, 286, 286, 319, 319, 338, 338, 435, 435, 451, 451, 461, 461, 510, 510, 534, 534, 588, 588, 595, 595, 658, 658, 998, 998, 1066, 1066, 1122, 1122, 1219, 1219]}, "(0, 0, ζ)": {"ζ = 0": [0, 0, 0, 62, 74, 79, 83, 85, 95, 102, 108, 118, 129, 133, 133, 135, 147, 163, 166, 169, 180, 185, 190, 199, 199, 202, 219, 222, 227, 229, 239, 265, 268, 270, 271, 282, 286, 287, 295, 304, 374, 405, 419, 435, 443, 454, 465, 474, 478, 509, 519, 540, 586, 595, 595, 598, 649, 661, 981, 1001, 1003, 1059, 1123, 1184, 1213, 1227], "ζ = 1/4*": [26, 39, 50, 65, 73, 79, 80, 87, 94, 106, 108, 114, 124, 127, 136, 138, 138, 167, 172, 172, 180, 184, 186, 195, 201, 209, 218, 220, 231, 233, 240, 251, 258, 268, 278, 280, 285, 294, 297, 304, 366, 405, 417, 438, 444, 454, 462, 477, 478, 510, 519, 539, 587, 594, 596, 598, 640, 669, 987, 1002, 1004, 1051, 1123, 1185, 1213, 1227], "ζ = 1/2": [43, 57, 57, 67, 73, 78, 84, 90, 99, 102, 108, 115, 118, 120, 124, 140, 142, 167, 172, 176, 180, 186, 191, 196, 202, 206, 218, 219, 239, 239, 245, 245, 251, 270, 270, 272, 287, 292, 303, 305, 357, 405, 415, 441, 445, 454, 461, 478, 478, 511, 520, 538, 590, 592, 596, 598, 636, 672, 995, 1002, 1004, 1042, 1124, 1186, 1214, 1228]}}, "density_of_states": {"bin_width_cm-1": 100, "percent_of_modes": [14, 25, 20, 5, 10, 10, 4, 0, 0, 3, 3, 3, 3]}, "mean_frequency_cm-1": 378, "mean_frequency_by_element_cm-1": {"Na": 164, "Fe": 274, "S": 680, "O": 502, "F": 289}, "debye_temperature_of_the_mean_frequency_K": 725, "widest_gap_cm-1": 309, "branch_groups": [{"branches": 52, "range_cm-1": [0, 574], "kinetic_energy_percent": {"F": 34, "O": 27, "Na": 23, "Fe": 11}}, {"branches": 4, "range_cm-1": [584, 608], "kinetic_energy_percent": {"O": 76, "S": 21}}, {"branches": 2, "range_cm-1": [635, 672], "kinetic_energy_percent": {"O": 71, "S": 26}}, {"branches": 4, "range_cm-1": [981, 1066], "kinetic_energy_percent": {"O": 78, "S": 21}}, {"branches": 2, "range_cm-1": [1099, 1186], "kinetic_energy_percent": {"O": 59, "S": 41}}, {"branches": 2, "range_cm-1": [1213, 1271], "kinetic_energy_percent": {"O": 55, "S": 45}}], "zero_point_energy_meV_per_atom": 70.3, "vibrational_free_energy_meV_per_atom": {"50 K": 70, "100 K": 68, "200 K": 56, "298 K": 36, "600 K": -59, "1000 K": -239}, "vibrational_entropy_J_per_K_mol_atoms": {"50 K": 2.2, "100 K": 6.9, "200 K": 15.6, "298 K": 22.5, "600 K": 37.1, "1000 K": 49.0}, "isochoric_heat_capacity_J_per_K_mol_atoms": {"50 K": 4.2, "100 K": 9.5, "200 K": 15.7, "298 K": 18.8, "600 K": 22.6, "1000 K": 24.0}, "isochoric_specific_heat_at_298_K_J_per_g_K": 0.81, "mean_on_site_force_constant_N_per_m": {"Na": 45, "Fe": 329, "S": 1225, "O": 361, "F": 119}, "rms_displacement_along_one_axis_at_298_K_Å": null, "rms_displacement_along_one_axis_at_0_K_Å": null, "rms_displacement_by_axis_at_298_K_Å": null}, "structure": {"cell": {"a": 5.665, "b": 7.385, "c": 6.907, "beta": 110.18}, "sites": [["Na", "2a", 0, 0, 0], ["Na", "2e", 0.0632, 0.25, 0.5921], ["Fe", "2d", 0.5, 0, 0.5], ["S", "2e", 0.5362, 0.25, 0.1191], ["O", "2e", 0.2745, 0.25, 0.9772], ["O", "2e", 0.7225, 0.25, 0.0181], ["O", "4f", 0.4204, 0.5858, 0.7442], ["F", "2e", 0.4556, 0.25, 0.5764], ["F", "4f", 0.147, 0.5063, 0.3496]], "relaxed_in": "r²SCAN+U (U = 2.5 eV on Fe)", "starting_structure": "a calculated one from the Materials Project"}, "ground_state": {"method": "r²SCAN+U", "program": "dft", "energy_above_hull_meV_per_atom": 3, "magnetic_order": "antiferromagnetic"}, "notes_on_the_results": {"notes": ["No mode is imaginary at the wavevectors that were calculated. Between them the interpolation dips to 4i cm⁻¹ in a few modes, which is probably its own error.", "The zone's boundary is listed only where a wave doubles the cell. The softest mode there has 57% of its kinetic energy on Na, 14% on Fe, 12% on O and 11% on F. Na moves furthest.", "The displacements are unsettled and may be far off, and the sums at 50 to 200 K are less sure than the rest, since they rest on the longest waves, which the interpolation makes too soft.", "The forces are those of its calculated antiferromagnetic order at 0 K.", "The dispersion's lines are in the reciprocal axes of the conventional cell, and run from Γ up to the wave that doubles the primitive cell. A point with * is interpolated, which is least sure for the lowest branches, and can make a real mode imaginary. At ζ = 0 the longitudinal modes have their shift for that direction. Here the interpolation may well make the lowest modes too soft."]}, "run_times": {"this_property": ["r²SCAN+U single point, 173 runs (spin-polarised): from 12 s (22 atoms, 64 k-points) to 67 s (44 atoms, 32 k-points) on 16 vCPUs, summing to 1.8 h.", "PBEsol+U single point (22 atoms, 40 k-points, spin-polarised): 23 s on 4 vCPUs (AMD EPYC).", "PBEsol+U single point (22 atoms, 150 k-points, spin-polarised): 18 s on 16 vCPUs (AMD EPYC).", "PBEsol+U relaxation, 2 runs (22 atoms, spin-polarised): 9 s (36 k-points, 2 steps) and 27 s (40 k-points, 12 steps) on 16 vCPUs (AMD EPYC).", "PBEsol+U single point with band energies, 3 runs (22 atoms, 150 k-points, spin-polarised): from 23 s (bands at 15 k-points) to 31 s (bands at 141 k-points) on 16 vCPUs, summing to 83 s.", "PBEsol+U DFPT permittivity and Born charges with their ground state (22 atoms, 48 k-points, further k-points of its own for the field's response, spin-polarised): 63 s on 16 vCPUs (AMD EPYC).", "phonopy, phonon spectrum and thermal properties from given force constants (22 atoms): 17 s on 4 vCPUs (Intel Xeon).", "phonopy, phonon density of states from given force constants (22 atoms): 5 s on 4 vCPUs (Intel Xeon).", "phonopy, phonon dispersion from given force constants (22 atoms): 2 s on 4 vCPUs (Intel Xeon).", "Together these used 30 vCPU-hours."]}}